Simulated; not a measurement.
{"formula": "CaAu6In5", "space_group": "C2/m", "property": "Bader charges", "method": {"name": "r²SCAN, with Bader's analysis of the density", "program": "our DFT code", "known_error": "In our tests on over 100 crystals, our DFT code's and VASP's mean charges of an element differed by 0.01 e in the median, and by about 0.3 e at most, in perchlorates, where our DFT code's match a calculation with all the electrons."}, "notes": ["Sites are numbered by element in the order of the structure's list, and are given only where an element's atoms differ by 0.05 e or more.", "A Bader charge is not an oxidation state: in a salt it's usually smaller, and in an alloy it also counts how the atoms share the space.", "Our own script averages the atoms' charges, and gives any maximum of the density on a bond between two like atoms of a non-metal or metalloid to those atoms.", "Electrons between the atoms, as in an electride, count as an atom's unless the density has a maximum there.", "The values leave out spin–orbit coupling."], "values": {"mean_charges_e": {"Ca": 1.48, "Au": -0.84, "In": 0.71}, "charges_of_unlike_sites_e": {"Au1": -0.7, "Au2": -0.82, "Au3": -1.0}, "mean_basin_volumes_Å3": {"Ca": 14.4, "Au": 26.5, "In": 19.1}}, "structure": {"cell": {"a": 17.457, "b": 4.257, "c": 7.595, "beta": 107.92}, "sites": [["Ca", "2a", 0, 0, 0], ["Au", "4i", 0.1599, 0, 0.516], ["Au", "4i", 0.1919, 0, 0.0224], ["Au", "4i", 0.4667, 0, 0.7035], ["In", "2c", 0, 0, 0.5], ["In", "4i", 0.3156, 0, 0.7388], ["In", "4i", 0.3648, 0, 0.2341]], "relaxed_in": "r²SCAN", "starting_structure": "a calculated one from the Alexandria database"}, "ground_state": {"method": "r²SCAN", "program": "our DFT code", "energy_above_hull_meV_per_atom": 81, "magnetic_order": "none"}, "notes_on_the_results": {"notes": ["The remaining notes are on the crystal's structure and ground state.", "The crystal's relaxation began in space group P-1 with 12 atoms in the primitive cell, and ended within 0.03 Å of the higher symmetry of space group C2/m."]}, "run_times": {"this_property": ["Our DFT code, r²SCAN single point with Bader charges (12 atoms, 360 k-points): 48 s on 16 vCPUs (Intel Xeon)."]}}